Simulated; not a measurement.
{"formula": "Sm2BiO2", "space_group": "I4/mmm", "property": "optical response and colour of a metal", "method": {"name": "r²SCAN", "program": "our DFT code", "known_error": "In our tests on 21 metals, its reflectance near 633 nm missed the measured one by 4 percentage points in the median, but by 19 to 28 in copper, TiN and AuAl₂, and in an earlier test by 38 in VN."}, "notes": ["The spectrum is that of independent particles, without local fields or spin–orbit coupling. The free electrons' damping isn't calculated, but taken as 0.1 eV. The transitions between bands are smeared by 0.1 eV, and their lifetimes, which would smooth peaks and dips, are left out.", "A reflectance is a flat surface's at normal incidence, and the colour is that of its mirror reflection in daylight. They and ε are means over polarisations. The film is free-standing and has that mean ε, and the sunlight is AM1.5G. The sphere is far smaller than the wavelength, and a value for a range is a mean over photon energy. The dip is the lowest clear local minimum from 390 to 750 nm, and its place is only rough.", "The 4f electrons of Sm are held in the core, so every transition from or to them is missing.", "The lowest plasmon is taken as the first energy at which ε₁ rises through zero with an ε₂ under 2, or under 5 if that zero is sharp. The strongest peak of energy loss can lie far higher.", "The remaining notes are on the crystal's structure and ground state.", "Sm is calculated as trivalent, with its 4f electrons held in the core, so their moment and levels are left out. Its PAW file is pslibrary's, regenerated with an added f projector that was set by agreement with VASP.", "The ground state's values with spin–orbit coupling are our DFT code's without it, plus the changes that VASP finds in r²SCAN, since our DFT code can't add it with our PAW files that hold 4f electrons in the core."], "structure": {"cell": {"a": 3.95, "c": 13.775}, "sites": [["Sm", "4e", 0, 0, 0.3337], ["Bi", "2a", 0, 0, 0], ["O", "4d", 0, 0.5, 0.25]], "relaxed_in": "r²SCAN", "starting_structure": "a calculated one from the Materials Project"}, "values": {"unscreened_plasma_energy_of_free_electrons_eV": 4.55, "least_unscreened_plasma_energy_over_polarisations_eV": 0.23, "polarisation_of_plasmon_and_onset": "across c", "lowest_plasmon_eV": 2.22, "interband_onset_eV": null, "width_of_clear_window_above_plasmon_eV": 0.43, "reflectance_percent": {"450 nm": 18, "550 nm": 13, "633 nm": 61, "650 nm": 63}, "permittivity_at_633_nm": {"ε1": 1.2, "ε2": 0.41}, "dip_in_reflectance": {"wavelength_nm": 530, "reflectance_percent": 9}, "interband_ε2": {"0.5 eV": 7.4, "0.75 eV": 1.7, "1 eV": 0.65, "1.25 eV": 0.3, "1.5 eV": 0.2, "2 eV": 0.13, "3 eV": 1.6, "5 eV": 9.1}, "colour_CIELAB": {"L*": 60, "a*": 42, "b*": 20, "C*": 47}, "sunlight_absorbed_by_an_opaque_piece_percent": 48, "daylight_through_a_10_nm_film_percent": 95, "width_of_hyperbolic_range_eV": 1.86, "absorption_of_a_small_sphere_in_water_um2_per_um3": {"400 to 700 nm": 23, "700 to 1350 nm": 6.7}, "mean_interband_ε2_from_800_to_2500_nm": 1.3}, "ground_state": {"method": "r²SCAN", "program": "our DFT code", "energy_above_hull_meV_per_atom": 0, "magnetic_order_without_4f_moments": "none"}, "notes_on_the_results": {"notes": ["The free electrons' plasma energy is 4.55 eV (5.6 across c and 0.2 along c). The plasmon is given for light polarised across c, where the crystal conducts best. With the transitions between bands, the lowest plasmon lies at 2.22 eV, where that polarisation's ε₁ rises through zero and ε₂, with the free electrons' part, is 0.41. By axis, the lowest plasmons are: 2.22 eV across c and 7.57 eV along c.", "Up to 8 eV, the mean ε₂ of the transitions between bands has a local peak of 11 at 4.7 eV. For light polarised across c, the ε₂ of the transitions between bands is already over 1 at 0.3 eV, the lowest energy that is looked at, so no onset is given. But it falls under 1 higher up. Counting only energies below 5 eV, it stays there longest from 1.00 eV, and that stretch ends at 2.65 eV. It stays under 1 from the plasmon up to 2.65 eV, which is a clear window of 0.43 eV.", "At 633 nm, by axis, ε is −2.3 + 0.58i across c and 8.1 + 0.08i along c. Depending on the polarisation, it reflects 80% across c and 23% along c, a contrast of 57 points.", "Between 0.5 and 5 eV, a small sphere of it in water absorbs with its most prominent peak at 1.85 eV, where its cross-section for each volume is 194 μm² per μm³ and ε is −3.5 + 0.68i for the polarisation that absorbs most. The sphere's plasmon needs ε₁ near −3.5 and a small ε₂.", "From 0.3 eV, the lowest energy that is looked at, to 2.16 eV the crystal is hyperbolic: ε₁ is negative for one polarisation and positive for another, and in both larger in size than ε₂. The loss matters least at 1.36 eV, where ε is −12 + 1.6i across c and 7.5 + 0.03i along c. Its upper end is set by the negative ε₁, and just beyond it ε is −0.38 + 0.44i across c."]}, "run_times": {"this_property": ["Our DFT code, r²SCAN single point with independent-particle optics (5 atoms, 576 k-points, 42 empty bands): 4.5 min on 4 vCPUs (AMD EPYC)."]}}